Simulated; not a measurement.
{"series": "Guests put into the same voids of amorphous Ti₄₇N₃₃O₂₀, in which only the guest changes", "guest": "Sb", "host": "amorphous Ti₄₇N₃₃O₂₀", "what": "One extra Sb atom, put in turn into each cell's roomiest void and the roomiest that lies 4.5 Å or more from that, and the lowest way that was found out of the place in which it comes to rest. That can be the site of a host atom, which it has pushed away. These are single hops, often uphill or with neighbours moving too, and not a path across the film.", "method": "Plane-wave PAW DFT in our DFT code, in neutral cells at the host's own lattice, with a Gaussian smearing of 0.1 eV and no vibrational terms. r²SCAN relaxed the atoms to about 0.025 eV/Å, and ran climbing-image elastic bands to 0.06, at the one k-point (¼, ¼, ¼) and without the program's default test that a top has only one unstable direction. Its energies are single points with a search for lower electronic states, on a shifted 2×2×2 mesh, with a smooth cutoff centred on 540 eV, and are extrapolated to no smearing. PBEsol and RPBE have the same structures, scaled to the host's volume in that functional, with no relaxation or search of their own, so a very low barrier can come out negative. They start from r²SCAN's state, or for a foreign guest from V to Ni afresh, with a moment on it.", "search": "The learned potential PET-MAD-S 1.6 let the guest fall, up to six times, to any lower state that it found within 2 Å or behind a barrier under 0.3 eV. It then pulled it in up to 16 directions until it rested in a well 2 Å or more away, and relaxed up to six of those paths. r²SCAN ran up to four of the lowest. From r²SCAN's start, another learned potential then made bands to up to 32 points around the guest, and r²SCAN ran up to three of the lowest. Where r²SCAN met a lower start, both searches proposed again from there, for up to six rounds in all. r²SCAN's lowest band from the last start that moves the guest 1.8 Å or more is given, with any that ends in a well preferred. In 1 of the voids a like guest's result pointed to a much lower path or site, so its path, or its whole structure with this guest in its place, was tried too, with more rounds from any lower start. ", "definitions": "The solution energy is the cell's with the guest, less the host's and that of an atom of the guest's element. Where the host relaxed to a lower state once the guest was taken out, that state is the reference (host_settled_by_eV). The barrier is the path's top over its start, and the top over the element is the sum of those two. Any settling of the glass along the path counts in its top and end. An element's reference is its crystal, relaxed in each functional: rhombohedral Sb. A rate is (kT/h) exp(−barrier/kT), with that prefactor assumed, for a guest that is already at the start. It ignores the hop back, and so is no rate of diffusion. Neighbours lie within 0.45 Å of the sum of the two covalent radii. Charges and volumes are Bader's, and are null where the program warned of unstable basins at or beside the guest, and for Be, whose charges proved erratic. Moments are Hirshfeld's, and in a host that is otherwise no magnet a small one on the cell alone may be an artefact. atoms_near lists those within 3.6 Å of the guest, by their x, y and z from it in Å. band is at the one k-point, and gives each image's distance of the guest from its start in Å, and its energy in eV. Of the other bands, an unfinished one was usually stopped as too high, so its top is no saddle, and one to no well ends under 0.05 eV below its top. band's_warnings are the program's own codes. estimated_change_at_a_relaxed_volume_eV comes from the pressures and the bulk modulus, and isn't included in any value.", "lab_check": "This missed its check. It rests on three loose measurements of Cu's activation energy, with a mark of 25% on average. The last probably includes the energy of solution, and our mean top over the element is 58% under it. We found no value that we could use for amorphous Ta–N, Ta–Si–N, Ti–Si–N, W–N or a carbide. In 32 scored cases in metallic glasses the same barrier was on average 53% off, and too low in all. So these single hops' barriers and rates shouldn't be taken for those of long-range diffusion. No solution energy was checked.", "known_errors": "Sites differ, so in nitrides and carbides a case's mean solution energy has a standard error of about 0.24 eV (34% of its typical size), and its mean barrier one of 0.23 eV (18%). In other hosts those are 0.16 eV (26%) and 0.18 eV (16%). A missed path leaves a barrier too high, and a missed site leaves a solution energy too high and usually its barrier too low. A settling of the glass that no run exposed counts as binding, and leaves a solution energy too low. The later rounds of the search lowered the first round's top by over 0.1 eV in 161 of 791 voids. In 5% of hops the motion across the top is chiefly the host's, so the barrier of the guest's own step may differ. In 15 cases, a search twice as hard from another seed moved 90 solution energies by a mean of 0.24 eV (31% of their mean size): 22 down and 14 up by over 0.1 eV, and at worst by 2.0. It moved 88 barriers by a mean of 0.29 eV (22% of their mean size): 22 down and 24 up by over 0.1 eV, and at worst by 2.5. It moved those 15 cases' mean barriers by a mean of 0.16 eV (12% of their mean size). Going from the one k-point to the mesh moved 1309 barriers of voids and vacancies by a mean of 0.05 eV (5% of their mean size), and a 3×3×3 mesh then moved 16 voids' barriers by a mean of 0.02 eV (1% of their mean size). VASP's r²SCAN, on the same structures, differed from 23 barriers by a mean of 0.005 eV (0.5% of their mean size). The test of a top's order left 13 voids' barriers unchanged, 12 of them in metallic glasses. Three more, in trial cells of nitrides, gave no comparison, as the repeat found a lower start. No larger cell was tried.", "the_host": {"cells": "3 periodic cells with no surface, chosen from four or five for a low energy and no strong Bragg peak, though so small a cell can be partly ordered or demixed. Learned potentials quenched them from the melt (NEP89, under 1 GPa, at about 400 K/ps; PET-MAD-S 1.6 at about 700 K/ps), with springs to keep hot anions from pairing. The learned PET-MAD-S 1.6 annealed each briefly and kept whichever of 400 or more local disturbances, swaps of unlike atoms among them, lowered it, and r²SCAN relaxed it to about zero stress. Such a glass can still settle further, and a deposited film can be more porous, less pure or crystalline.", "atoms_in_a_cell": {"N": 40, "O": 24, "Ti": 56}, "in_r²SCAN_without_spin": {"density_g_cm3": 4.66, "one_cell's_rough_bulk_modulus_GPa": 180, "states_at_the_Fermi_level_per_eV_and_atom": 0.39, "mean_Bader_charges_e": {"N": -1.72, "O": -1.32, "Ti": 1.79}}}, "over_the_voids": {"solution_energy_eV": {"count": 6, "mean": {"r²SCAN": 0.27, "PBEsol": 0.02, "RPBE": 0.73}, "r²SCAN's_range": [-1.64, 2.3], "r²SCAN's_standard_error": 0.56, "methods'_agreement_beyond_0.05_eV": {"on_each_member's_sign": {"agree": 4, "disagree": 2}, "on_each_pair's_order": {"agree": 13, "disagree": 1, "too_close_to_tell": 1}}}, "barrier_eV": {"count": 6, "mean": {"r²SCAN": 2.45, "PBEsol": 2.39, "RPBE": 2.32}, "r²SCAN's_range": [1.36, 3.33], "r²SCAN's_standard_error": 0.34, "methods'_agreement_beyond_0.05_eV": {"on_each_member's_sign": {"agree": 6, "disagree": 0}, "on_each_pair's_order": {"agree": 14, "disagree": 0, "too_close_to_tell": 1}}}, "top_over_the_element_eV": {"count": 6, "mean": {"r²SCAN": 2.72, "PBEsol": 2.41, "RPBE": 3.05}, "r²SCAN's_range": [4.34], "methods'_agreement_beyond_0.05_eV": {"on_each_member's_sign": {"agree": 5, "disagree": 1}, "on_each_pair's_order": {"agree": 13, "disagree": 2}}}}, "voids": [{"cell": 1, "solution_energy_eV": {"PBEsol": -1.18, "RPBE": 0.36}, "barrier_eV": {"r²SCAN": 1.36, "PBEsol": 1.0, "RPBE": 1.4}, "top_over_the_element_eV": {"PBEsol": -0.18, "RPBE": 1.76}, "end_over_start_eV": {"r²SCAN": 1.22, "PBEsol": 0.9, "RPBE": 1.14}, "log10_of_the_hop's_rate_per_s": {"100 °C": {"r²SCAN": -5.5, "PBEsol": -0.5, "RPBE": -6.0, "spread": 5.5}, "400 °C": {"r²SCAN": 2.9, "PBEsol": 5.7, "RPBE": 2.7, "spread": 3.0}}, "in_r²SCAN": {"start's_distance_from_the_void_Å": 1.9, "at_the_start": {"neighbours": {"Ti": {"count": 7, "shortest_Å": 2.64, "mean_Å": 2.98}}, "charge_e": -0.94, "volume_Å³": 31.3, "moment_μB": 0.0, "atoms_near": "Ti -0.19 2.37 -1.14; N 0.98 -2.20 1.22; Ti -1.95 -1.37 1.58; Ti -2.69 0.86 -0.67; Ti 1.33 2.21 1.35; Ti 1.21 -0.49 2.60; O -0.30 -0.04 -2.92; O -0.79 -0.29 2.94; O 2.84 -0.27 1.41; Ti 0.12 -3.28 -0.13; N -0.34 3.14 1.10; Ti 1.70 -0.17 -2.90; O -3.39 -0.78 0.22; N -1.86 1.98 -2.22; N -1.88 -2.98 0.21"}, "host_atoms_displaced_over_1_Å_at_the_start": {"N": 5, "O": 4, "Ti": 6}, "rise_in_the_cell's_pressure_on_insertion_GPa": -1.37, "estimated_change_at_a_relaxed_volume_eV": {"solution_energy": -0.04, "barrier": -0.2}, "at_the_top": {"neighbours": {"Ti": {"count": 6, "shortest_Å": 2.68, "mean_Å": 2.92}}, "charge_e": -0.83, "volume_Å³": 30.4, "moment_μB": 0.0, "cell's_moment_μB": 0.7, "atoms_near": "Ti 0.27 2.66 -0.14; O -0.09 0.63 2.64; Ti 2.05 0.43 -1.96; Ti -2.51 1.25 0.77; Ti -1.23 -1.08 2.49; Ti -0.43 -1.20 -2.74; N 1.22 -1.64 2.23; Ti 0.58 -2.91 0.83; N -0.15 -2.81 -1.39; N -2.51 -1.11 -1.56; N -1.42 -2.65 1.12; O 0.28 0.57 -3.18; N -2.00 2.75 -0.35; Ti -1.98 -2.75 -0.73; N 1.53 2.62 -1.70; O -3.05 -0.53 1.59; N 3.49 0.63 -0.61"}, "moving_most_across_the_top": "N, 3.4 Å from the guest", "at_the_end": {"neighbours": {"Ti": {"count": 6, "shortest_Å": 2.64, "mean_Å": 2.94}}, "charge_e": -1.0, "volume_Å³": 33.3, "moment_μB": 0.0, "cell's_moment_μB": 0.6}, "jump_Å": 2.2, "neighbours_left_behind": 4, "other_atoms_that_moved_over_1_Å": ["N 2.0", "Ti 1.6", "O 1.6", "O 1.5", "O 1.5", "O 1.1", "N 1.0"], "band": [[0.0, 0.0], [0.1, 0.14], [0.6, 0.53], [0.9, 0.48], [1.0, 0.35], [1.1, 0.62], [1.1, 1.41], [1.3, 1.32], [1.5, 1.34], [2.0, 1.28], [2.2, 1.25]], "other_bands'_tops_eV": ["2.05 (unfinished)", "3.11 (unfinished)", "5.86 (unfinished)"], "moved_with_spin": false, "rise_in_the_cell's_pressure_from_start_to_top_GPa": -1.9}}, {"cell": 1, "took_the_site_of_a_host_atom": "N", "solution_energy_eV": {"r²SCAN": 1.01, "PBEsol": 0.64, "RPBE": 1.18}, "barrier_eV": {"r²SCAN": 3.33, "PBEsol": 3.07, "RPBE": 3.27}, "top_over_the_element_eV": {"r²SCAN": 4.34, "PBEsol": 3.71, "RPBE": 4.45}, "end_over_start_eV": {"r²SCAN": 1.98, "PBEsol": 1.79, "RPBE": 2.29}, "log10_of_the_hop's_rate_per_s": {"100 °C": {"r²SCAN": -32.0, "PBEsol": -28.6, "RPBE": -31.3, "spread": 3.4}, "400 °C": {"r²SCAN": -11.8, "PBEsol": -9.9, "RPBE": -11.3, "spread": 1.9}}, "in_r²SCAN": {"start's_distance_from_the_void_Å": 2.6, "at_the_start": {"neighbours": {"Ti": {"count": 7, "shortest_Å": 2.7, "mean_Å": 3.01}}, "charge_e": -1.06, "volume_Å³": 32.0, "moment_μB": 0.0, "cell's_moment_μB": 1.2, "atoms_near": "Ti 0.81 -0.47 -2.53; Ti 2.74 -0.02 0.13; Ti 0.72 -0.44 2.65; Ti 1.43 2.16 1.59; Ti 1.46 2.36 -1.24; O -2.03 1.80 1.44; N -1.11 -0.66 -2.83; N -3.12 -0.59 0.16; O -1.29 -0.60 2.85; N 0.48 1.59 -2.72; O 2.52 -2.07 0.14; Ti -1.41 1.41 -2.66; O 0.22 1.49 2.98; Ti -0.87 -2.61 -2.05; O -2.16 2.41 -1.25; N 0.59 3.43 0.31; Ti -3.33 1.35 -0.01"}, "host_atoms_displaced_over_1_Å_at_the_start": {"N": 1, "Ti": 2}, "rise_in_the_cell's_pressure_on_insertion_GPa": 3.03, "estimated_change_at_a_relaxed_volume_eV": {"solution_energy": -0.2, "barrier": 0.05}, "at_the_top": {"neighbours": {"N": {"count": 1, "shortest_Å": 2.16, "mean_Å": 2.16}, "Ti": {"count": 7, "shortest_Å": 2.72, "mean_Å": 3.14}}, "charge_e": -0.2, "volume_Å³": 30.0, "moment_μB": 0.0, "cell's_moment_μB": 0.0, "atoms_near": "N -2.02 0.77 0.04; Ti 0.30 -1.04 -2.50; N 1.43 -2.12 -1.08; Ti -0.10 -2.85 -0.07; O -0.10 1.00 2.73; Ti 2.49 -1.92 0.53; Ti 1.88 0.97 2.40; O -2.03 -2.52 -0.60; Ti -2.48 -1.83 1.15; Ti -1.92 1.73 2.10; N 0.30 0.97 -3.18; Ti -1.89 2.76 -0.34; N 1.01 -2.85 1.64; O -0.72 3.17 1.20; N -2.43 -0.29 2.50; O 2.55 -0.80 2.27; Ti 2.16 1.03 -2.66"}, "moving_most_across_the_top": "O, 4.5 Å from the guest", "at_the_end": {"neighbours": {"N": {"count": 1, "shortest_Å": 2.09, "mean_Å": 2.09}, "Ti": {"count": 4, "shortest_Å": 2.7, "mean_Å": 3.02}}, "charge_e": -0.17, "volume_Å³": 30.8, "moment_μB": 0.0, "cell's_moment_μB": 0.2}, "jump_Å": 2.5, "neighbours_left_behind": 6, "other_atoms_that_moved_over_1_Å": ["O 2.4", "O 2.1", "Ti 1.8", "Ti 1.8", "N 1.1", "N 1.0"], "band": [[0.0, 0.0], [0.1, 0.25], [0.2, 0.23], [1.4, 2.45], [2.0, 3.32], [1.9, 2.84], [2.2, 2.31], [2.3, 2.17], [2.3, 2.3], [2.3, 2.28], [2.5, 1.98]], "other_bands'_tops_eV": ["3.26 (to no well)", "5.35 (unfinished)", "5.64 (unfinished)"], "moved_with_spin": false, "rise_in_the_cell's_pressure_from_start_to_top_GPa": -0.38}}, {"cell": 2, "solution_energy_eV": {"r²SCAN": 2.3, "PBEsol": 2.0, "RPBE": 2.64}, "barrier_eV": {"r²SCAN": 1.54, "PBEsol": 1.79, "RPBE": 1.47}, "top_over_the_element_eV": {"r²SCAN": 3.83, "PBEsol": 3.78, "RPBE": 4.11}, "end_over_start_eV": {"r²SCAN": 1.05, "PBEsol": 1.37, "RPBE": 0.99}, "log10_of_the_hop's_rate_per_s": {"100 °C": {"r²SCAN": -7.8, "PBEsol": -11.3, "RPBE": -7.0, "spread": 4.3}, "400 °C": {"r²SCAN": 1.7, "PBEsol": -0.2, "RPBE": 2.1, "spread": 2.3}}, "in_r²SCAN": {"start's_distance_from_the_void_Å": 0.4, "at_the_start": {"neighbours": {"Ti": {"count": 9, "shortest_Å": 2.68, "mean_Å": 3.02}}, "charge_e": -0.95, "volume_Å³": 30.3, "moment_μB": 0.0, "cell's_moment_μB": 1.0, "atoms_near": "N -1.37 2.21 0.42; O -0.02 -2.52 0.84; Ti 2.41 0.38 -1.11; Ti 0.97 2.35 1.09; Ti -0.24 0.13 -2.80; Ti -0.93 -1.51 2.23; O -2.10 0.43 -2.00; Ti -1.75 1.17 2.08; Ti -1.28 2.48 -1.58; O 1.70 -0.30 -2.74; Ti 1.82 -2.69 0.34; O 3.04 -1.21 -0.20; N -2.66 -0.61 1.83; Ti -0.66 -2.98 -1.23; Ti -3.18 -0.91 -0.52; O 2.63 2.10 -0.28; N -0.56 -1.85 -2.99; O -0.23 2.19 2.82; O 2.14 -1.83 2.21"}, "host_atoms_displaced_over_1_Å_at_the_start": {"O": 2}, "rise_in_the_cell's_pressure_on_insertion_GPa": 2.07, "estimated_change_at_a_relaxed_volume_eV": {"solution_energy": -0.1, "barrier": -0.09}, "at_the_top": {"neighbours": {"Ti": {"count": 9, "shortest_Å": 2.52, "mean_Å": 3.07}}, "charge_e": -0.94, "volume_Å³": 31.1, "moment_μB": 0.0, "cell's_moment_μB": 0.8, "atoms_near": "Ti -0.96 2.33 0.11; O 0.67 -2.58 0.76; Ti 0.99 0.22 -2.70; O 1.50 -1.70 -1.81; Ti -2.11 -1.88 0.67; Ti -1.23 0.34 2.77; O 3.06 0.23 0.10; Ti 2.49 -1.84 0.10; Ti 2.38 0.28 1.99; O -1.47 -2.51 -1.12; O -1.86 1.89 1.75; N 0.77 0.11 3.09; O 1.67 2.07 -1.86; Ti 0.58 -1.87 2.65; Ti 0.31 -3.11 -1.23; N -1.47 -1.64 2.55; Ti -3.20 0.75 0.78; N -2.80 1.91 -0.76"}, "moving_most_across_the_top": "Ti, 5.6 Å from the guest", "at_the_end": {"neighbours": {"Ti": {"count": 7, "shortest_Å": 2.51, "mean_Å": 2.9}}, "charge_e": -0.98, "volume_Å³": 30.1, "moment_μB": 0.0, "cell's_moment_μB": 1.0}, "jump_Å": 2.35, "neighbours_left_behind": 6, "other_atoms_that_moved_over_1_Å": ["N 1.2"], "band": [[0.0, 0.0], [0.1, 0.12], [0.4, 0.4], [0.6, 0.68], [1.2, 1.38], [1.9, 1.5], [2.1, 1.5], [2.1, 1.3], [2.2, 1.11], [2.4, 1.07]], "other_bands'_tops_eV": ["2.37 (unfinished)", "6.69 (unfinished)"], "moved_with_spin": false, "rise_in_the_cell's_pressure_from_start_to_top_GPa": 0.84}}, {"cell": 2, "doubts": ["Some of these results are doubtful; see the notes after them."], "solution_energy_eV": {"r²SCAN": 0.76, "PBEsol": 0.45, "RPBE": 1.2}, "barrier_eV": {"r²SCAN": 2.81, "PBEsol": 2.79, "RPBE": 2.63}, "top_over_the_element_eV": {"r²SCAN": 3.57, "PBEsol": 3.23, "RPBE": 3.83}, "end_over_start_eV": {"r²SCAN": 2.65, "PBEsol": 2.64, "RPBE": 2.47}, "log10_of_the_hop's_rate_per_s": {"100 °C": {"r²SCAN": -25.0, "PBEsol": -24.7, "RPBE": -22.7, "spread": 2.3}, "400 °C": {"r²SCAN": -7.9, "PBEsol": -7.7, "RPBE": -6.6, "spread": 1.3}}, "in_r²SCAN": {"start's_distance_from_the_void_Å": 1.4, "at_the_start": {"neighbours": {"Ti": {"count": 5, "shortest_Å": 2.62, "mean_Å": 2.76}}, "charge_e": -1.12, "volume_Å³": 31.1, "moment_μB": 0.0, "atoms_near": "Ti 0.73 0.74 -2.40; Ti -2.51 0.46 0.82; Ti 1.92 -0.92 1.75; Ti 0.56 -2.50 -1.21; Ti 0.47 2.84 -0.21; O -1.63 -2.30 -1.15; O -1.47 1.19 2.51; O 0.27 -1.52 2.77; N 3.21 0.07 0.40; O 2.23 2.34 0.41; O 1.70 0.92 2.67; N 1.64 -1.29 -2.63; Ti -2.25 -0.68 -2.54; N -3.43 -0.25 -0.83; Ti 3.09 -1.56 -0.79; N -2.66 2.36 0.21"}, "host_atoms_displaced_over_1_Å_at_the_start": {"N": 1, "O": 2}, "rise_in_the_cell's_pressure_on_insertion_GPa": 1.25, "estimated_change_at_a_relaxed_volume_eV": {"solution_energy": -0.04, "barrier": -0.03}, "at_the_top": {"neighbours": {"Ti": {"count": 8, "shortest_Å": 2.54, "mean_Å": 2.92}}, "charge_e": -1.29, "volume_Å³": 31.2, "moment_μB": 0.0, "cell's_moment_μB": 0.2, "atoms_near": "Ti 1.82 -1.46 -1.00; Ti -1.36 2.07 0.76; O 1.42 -2.22 0.95; Ti 1.61 1.60 -1.66; Ti -2.67 -0.88 -0.18; N -2.52 1.14 -0.72; Ti -1.40 0.70 -2.42; Ti -0.96 -2.26 -1.72; O 1.03 -0.04 2.87; Ti -0.86 0.37 3.20; Ti 2.72 0.48 1.97; N -2.45 0.90 2.22; N 2.66 -0.07 -2.26; O -0.28 2.55 2.40; N 0.25 1.74 -3.07; N 1.05 -2.28 -2.50; Ti 0.89 -1.98 2.85"}, "moving_most_across_the_top": "Ti, 4.3 Å from the guest", "at_the_end": {"neighbours": {"Ti": {"count": 7, "shortest_Å": 2.54, "mean_Å": 2.83}}, "charge_e": -1.28, "volume_Å³": 30.5, "moment_μB": 0.0, "cell's_moment_μB": 0.5}, "jump_Å": 1.87, "neighbours_left_behind": 2, "other_atoms_that_moved_over_1_Å": ["O 2.6", "N 1.2"], "band": [[0.0, 0.0], [0.1, 0.49], [0.1, 1.11], [0.2, 1.69], [0.2, 1.85], [0.3, 1.94], [0.7, 2.26], [1.4, 2.47], [1.7, 2.5], [1.7, 2.73], [1.9, 2.58]], "other_bands'_tops_eV": ["3.39", "3.68", "4.32 (unfinished)"], "moved_with_spin": false, "rise_in_the_cell's_pressure_from_start_to_top_GPa": 0.42}, "notes_on_the_results": {"doubts": ["The motion across the top is chiefly that of other atoms, so the barrier of the hopping atom's own step may differ."]}}, {"cell": 3, "solution_energy_eV": {"r²SCAN": -0.23, "PBEsol": -0.33, "RPBE": 0.12}, "barrier_eV": {"r²SCAN": 2.44, "PBEsol": 2.76, "RPBE": 2.42}, "top_over_the_element_eV": {"r²SCAN": 2.21, "PBEsol": 2.43, "RPBE": 2.55}, "end_over_start_eV": {"r²SCAN": 2.0, "PBEsol": 2.45, "RPBE": 1.81}, "log10_of_the_hop's_rate_per_s": {"100 °C": {"r²SCAN": -20.1, "PBEsol": -24.4, "RPBE": -19.8, "spread": 4.6}, "400 °C": {"r²SCAN": -5.2, "PBEsol": -7.5, "RPBE": -5.0, "spread": 2.5}}, "in_r²SCAN": {"start's_distance_from_the_void_Å": 0.8, "at_the_start": {"neighbours": {"Ti": {"count": 6, "shortest_Å": 2.6, "mean_Å": 2.81}}, "charge_e": -1.2, "volume_Å³": 30.7, "moment_μB": 0.0, "atoms_near": "Ti 2.51 0.38 -0.55; Ti 0.14 2.44 -1.10; Ti -1.71 1.64 1.53; Ti -0.26 -1.90 2.09; N 1.02 -2.59 0.77; O -1.86 -2.09 0.88; Ti -0.62 -2.84 -0.58; Ti 1.56 0.62 2.45; O -3.15 0.46 0.58; O -0.20 1.27 -2.98; O -0.11 2.05 2.71; O 2.33 1.99 -1.62; N -1.62 3.07 -0.19; Ti 0.80 -0.58 -3.35; N 2.47 -0.43 -2.44; Ti 2.21 -2.57 -0.96; N -1.94 0.21 2.93"}, "host_atoms_displaced_over_1_Å_at_the_start": {"N": 1, "O": 6, "Ti": 2}, "rise_in_the_cell's_pressure_on_insertion_GPa": 2.81, "estimated_change_at_a_relaxed_volume_eV": {"solution_energy": -0.17, "barrier": -0.35}, "at_the_top": {"neighbours": {"Ti": {"count": 5, "shortest_Å": 2.7, "mean_Å": 2.86}}, "charge_e": -1.09, "volume_Å³": 33.3, "moment_μB": 0.0, "cell's_moment_μB": 0.6, "atoms_near": "Ti 2.48 0.79 0.73; Ti 0.22 2.79 0.21; Ti 0.00 -0.43 -2.82; Ti -0.77 -2.75 0.29; O 1.37 2.17 1.67; N 0.66 -2.44 1.73; Ti 2.04 -2.30 0.26; O -0.53 1.33 -2.73; O -2.05 -1.89 1.47; O -1.77 -1.12 -2.50; N 0.59 -3.00 -1.19; O -2.77 0.87 -1.57; O 2.40 2.20 -0.65; O -3.19 0.56 1.35; Ti -1.92 1.67 2.46"}, "moving_most_across_the_top": "Ti, 2.9 Å from the guest", "at_the_end": {"neighbours": {"Ti": {"count": 6, "shortest_Å": 2.64, "mean_Å": 2.95}}, "charge_e": -1.05, "volume_Å³": 33.6, "moment_μB": 0.0}, "jump_Å": 1.96, "neighbours_left_behind": 3, "other_atoms_that_moved_over_1_Å": ["O 2.0", "N 1.8", "Ti 1.3", "O 1.2", "O 1.1", "N 1.0", "Ti 1.0"], "band": [[0.0, 0.0], [0.3, 0.41], [0.4, 0.31], [0.4, 0.24], [0.4, 0.38], [0.3, 1.02], [0.4, 1.56], [0.5, 1.74], [1.0, 2.47], [1.8, 2.07], [2.0, 2.03]], "other_bands'_tops_eV": ["5.83", "5.33 (unfinished)"], "moved_with_spin": false, "rise_in_the_cell's_pressure_from_start_to_top_GPa": 2.07}}, {"cell": 3, "doubts": ["Some of these results are doubtful; see the notes after them."], "solution_energy_eV": {"r²SCAN": -1.64, "PBEsol": -1.45, "RPBE": -1.1}, "barrier_eV": {"r²SCAN": 3.25, "PBEsol": 2.94, "RPBE": 2.7}, "top_over_the_element_eV": {"r²SCAN": 1.61, "PBEsol": 1.49, "RPBE": 1.6}, "end_over_start_eV": {"r²SCAN": 3.07, "PBEsol": 2.94, "RPBE": 2.56}, "log10_of_the_hop's_rate_per_s": {"100 °C": {"r²SCAN": -31.0, "PBEsol": -26.8, "RPBE": -23.6, "spread": 7.4}, "400 °C": {"r²SCAN": -11.2, "PBEsol": -8.8, "RPBE": -7.1, "spread": 4.1}}, "host_settled_by_eV": {"r²SCAN": 0.99}, "in_r²SCAN": {"start's_distance_from_the_void_Å": 1.2, "at_the_start": {"neighbours": {"Ti": {"count": 6, "shortest_Å": 2.59, "mean_Å": 2.84}}, "charge_e": -1.25, "volume_Å³": 33.1, "moment_μB": 0.0, "atoms_near": "Ti 0.37 0.42 -2.53; Ti 0.68 -0.43 2.61; Ti -1.70 -1.85 -1.37; Ti -1.90 1.23 1.75; Ti -0.22 2.86 -0.85; Ti -1.91 -1.83 1.42; O -0.10 -2.17 2.21; N -0.33 1.29 2.96; O 1.36 2.17 -2.04; O -3.12 -1.05 -0.16; N -1.42 2.99 0.72; N -0.91 -0.98 -3.11; N 1.80 -0.86 -2.74; O -1.21 1.97 -2.54; O 2.51 -1.03 2.12; N 2.46 -2.44 -0.35"}, "host_atoms_displaced_over_1_Å_at_the_start": {"N": 13, "O": 8, "Ti": 10}, "rise_in_the_cell's_pressure_on_insertion_GPa": 0.96, "estimated_change_at_a_relaxed_volume_eV": {"solution_energy": -0.18, "barrier": -0.81}, "at_the_top": {"neighbours": {"Ti": {"count": 9, "shortest_Å": 2.74, "mean_Å": 3.04}}, "charge_e": -1.12, "volume_Å³": 32.7, "moment_μB": 0.0, "cell's_moment_μB": 1.4, "atoms_near": "Ti 2.43 -0.64 -1.09; Ti 1.68 1.99 0.88; Ti 0.33 -2.81 -0.01; Ti -0.87 -1.53 -2.23; O -0.84 -1.57 2.24; N -2.45 -0.65 -1.36; Ti 0.66 1.32 -2.63; N 1.09 -2.20 -1.78; N 0.70 1.63 2.51; O -2.66 1.55 -0.45; Ti -1.50 2.78 0.24; N -0.73 2.72 -1.60; Ti -1.99 1.29 -2.25; Ti 0.04 -0.04 3.29; O 3.09 1.18 -0.52; Ti -2.70 -2.11 -0.04; O 0.35 3.38 0.66"}, "moving_most_across_the_top": "O, 2.9 Å from the guest", "at_the_end": {"neighbours": {"Ti": {"count": 9, "shortest_Å": 2.78, "mean_Å": 3.09}}, "charge_e": -1.16, "volume_Å³": 35.0, "moment_μB": 0.0, "cell's_moment_μB": 1.4}, "jump_Å": 2.46, "neighbours_left_behind": 2, "other_atoms_that_moved_over_1_Å": ["O 3.0", "O 2.6", "N 1.6", "O 1.4", "Ti 1.3", "N 1.0"], "band": [[0.0, 0.0], [0.1, 0.69], [0.1, 1.12], [0.1, 1.56], [0.1, 1.66], [0.1, 0.79], [0.6, 1.82], [1.9, 3.07], [2.6, 3.18], [2.7, 3.34], [2.5, 3.14]], "other_bands'_tops_eV": ["4.99 (unfinished)", "5.01 (unfinished)", "4.81 (unfinished)"], "moved_with_spin": false, "rise_in_the_cell's_pressure_from_start_to_top_GPa": 2.98}, "notes_on_the_results": {"doubts": ["The host settled by 1.0 eV around this guest, so its cell is no longer quite the one that other guests met."]}}], "run_times": ["a search for paths on the learned potential PET-MAD-S 1.6 (121 atoms): 7,995 s on 16 vCPUs (AMD EPYC).", "r²SCAN relaxations and elastic bands in our DFT code, for a guest in a void, 19 runs (121 atoms): 22 to 123 s each on one H100.", "searches for saddles and their ends with a learned potential, and not DFT, 8 runs (121 atoms): 25 to 107 s each on one shared H100.", "searches for lower electronic states, and single points in r²SCAN, PBEsol and RPBE, in our DFT code, 7 runs (120 to 121 atoms): 46 to 235 s each on one H100.", "a search for paths on the learned potential PET-MAD-S 1.6, 4 runs (121 atoms): 1,618 to 3,412 s each on 4 vCPUs (AMD EPYC).", "r²SCAN relaxation of an element's crystal in our DFT code (2 atoms): 23 s on 8 vCPUs (AMD EPYC 9755).", "PBEsol relaxation of an element's crystal in our DFT code (2 atoms): 16 s on 8 vCPUs (AMD EPYC 9755).", "RPBE relaxation of an element's crystal in our DFT code (2 atoms): 16 s on 8 vCPUs (AMD EPYC 9755).", "searches for lower electronic states, and single points in r²SCAN, PBEsol and RPBE, in our DFT code, 3 runs (120 atoms): 40 to 101 s each on one H200."]}